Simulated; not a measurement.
{"formula": "Ba2ScWO6", "space_group": "R-3m", "property": "quasiparticle band gap", "method": {"name": "G₀W₀ from r²SCAN, without phonons or spin–orbit coupling", "program": "VASP 6.6.1", "known_error": "We have no test on such magnets, and in our tests on 16 magnetic insulators of 3d metals, G₀W₀ from r²SCAN missed the measured gap, mostly an optical one, by 0.35 eV on average and by 1.1 at worst, and was usually too narrow, but in one more, which r²SCAN leaves nearly without a gap, it was 2.3 eV too narrow."}, "notes": ["The remaining notes are on the crystal's structure and ground state.", "The gap in r²SCAN+U may be too narrow, but a U on Mo or W can also open a gap in a crystal that is really a metal.", "The magnetic orders were compared without spin–orbit coupling, which is strong on W, and can change which is lowest.", "r²SCAN+U can choose the wrong magnetic order, or give one to a crystal that really has none.", "A U can give moments to a compound with one d electron that really has none, as it does the metal SrVO₃, and VO₂, whose ions really pair.", "With a U, an order of the d orbitals can distort a crystal far more than it really does."], "caution": "The crystal's structure or ground state is in some doubt; see the notes after the results.", "structure": {"cell": {"a": 5.835, "c": 14.033}, "sites": [["Ba", "6c", 0, 0, 0.2511], ["Sc", "3a", 0, 0, 0], ["W", "3b", 0, 0, 0.5], ["O", "18h", 0.1625, 0.8375, 0.5793]], "relaxed_in": "r²SCAN+U (U = 3 eV on W)", "starting_structure": "a calculated one, made by putting other elements into a structure from the Materials Project or the Crystallography Open Database and relaxing it with the learned potential PET-OMat"}, "values": {"band_gap_eV": null}, "ground_state": {"method": "r²SCAN+U", "program": "our DFT code", "energy_above_hull_meV_per_atom": 14, "band_gap_eV": 0.76, "band_gap_with_spin_orbit_eV": 0.66, "magnetic_order": "antiferromagnetic"}, "notes_on_the_results": {"notes": ["G₀W₀ gives no result, since VASP's run in r²SCAN ended with no gap, and so would screen the crystal as a metal.", "The remaining notes are on the crystal's structure and ground state.", "The crystal's relaxation began in space group I4/mmm with 10 atoms in the primitive cell, and didn't keep that symmetry.", "The lowest calculated mixture of competing phases rests on the fitted energy of W, with which that metal's compounds are usually off by 0.1 eV for each of its atoms, and seldom by over 0.3. Alloys and other metal-rich compounds of W are left out in r²SCAN+U, and one of them might lower the mixture."]}, "run_times": {"this_property": ["VASP, ground state for G₀W₀, unfinished (20 atoms, 4 k-points): 3.1 min on 16 vCPUs (AMD EPYC)."]}}